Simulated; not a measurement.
{"property": "capture of carriers at a defect's level", "host": "wurtzite AlN", "formula": "AlN", "space_group": "P6_3mc", "defect": "B on a site of Al next to Li on a site of Al", "symbol": "B_Al–Li_Al", "level": "(+1/0)", "method": "Every value is calculated by DFT, and not measured, in our plane-wave PAW DFT code. Each is under its method's name: the screened hybrid HSE06; DD-r²SCAN, which is r²SCAN with a share of 1/ε∞ = 0.236 of unscreened exact exchange; the middle-range hybrid HISS; or plain r²SCAN, whose gap is too narrow. The cell has 160 sites, on r²SCAN's lattice, with one mean-value k-point and smooth cutoffs centred on 480 eV (HSE06 and HISS) and 510 eV (DD-r²SCAN and r²SCAN). Each charge's start came from a search of many sites, shapes and spins in r²SCAN and HSE06, on an earlier build. HSE06 relaxed those starts. To find two states that a downhill path joins, one charge's structure is then given the other charge and relaxed. Each method relaxed both states at those spins, and followed each along the line through the minima, with closed shells kept unpolarised. Lower electronic states were searched for at both minima's structures, and not at the other points. The points take a looser SCF tolerance than the default, which moved a test's energy by under 0.2 meV. Where the carrier leaves its orbital on the defect, the difference of the two curves is extended as a straight line. Levels have Kumagai and Oba's correction (Phys. Rev. B 89, 195205), and count from that method's own band edges. The ions beyond the cell are added, as a second vibration that a point charge displaces, to the relaxation energies, Huang–Rhys factors, light, barriers and cross-sections. Cross-sections follow Alkauskas, Yan and Van de Walle (Phys. Rev. B 90, 075202), on each method's anharmonic curves. All take HSE06's electron–phonon coupling with the bands within 26 meV of the edge, uncorrected for the cell's charge, and a point charge's Sommerfeld factor at HSE06's harmonic mean mass. That analysis is by our own code. There is no spin–orbit coupling, dispersion term, vibrational entropy or narrowing of the gap by vibrations.", "lab_check": {"result": "This kind missed most of the marks that were set before it was compared with measurements. Only its levels passed. The figures are HSE06's, mostly for Si, Ge and GaN, and no gate oxide or silicon nitride was checked.", "levels": "Passed in HSE06 and DD-r²SCAN, and missed in the other two. 55 of 57 were found, and missed by 0.13 eV on average (10% of the gap), and by up to 0.67. DD-r²SCAN's missed by 0.13, HISS's by 0.18 and r²SCAN's by 0.28. Differences within a host missed by 0.14 eV, which is 90% of their mean size, though those over 0.2 eV had the right sign in 93% of pairs. The only three in oxides (Ga₂O₃ and ZnO) were all about 0.4 eV too shallow (34 to 71% of their depth). HSE06's gaps of GaN and AlN are 8% too narrow, and the other hybrids' 5 to 16% too wide. Oxides' gaps may be further off.", "relaxation_energies": "Missed. 20 were too large by 0.17 eV on average (53% of the measured mean), as an offset and not a factor, and the other hybrids' were larger still. In GaN about 0.07 eV of that comes from how the measured ones are defined. Changes within a host were good to 28%, and those over 0.1 eV had the right sign in 96% of pairs. Ten phonon energies were 37% too low, largely as they leave out the ions beyond the cell.", "light": "Missed. All 16 energies were too low, by 0.45 eV on average (17%; DD-r²SCAN's missed by 12% and HISS's by 11%) and by up to 1.3 in ZnO, though changes over 0.2 eV within a host all had the right sign. Ten widths in GaN were within 11% on average, but their order was unreliable.", "cross_sections": "Missed badly. 30 of 44 got a value. The 16 that release under three times their relaxation energy were off by a median factor of 10, and by up to 10⁵. The other 14 were off by a median factor of about 6,000, and by up to 10¹⁰ or more, nearly all too low, as were all 7 at attractive centres.", "barriers": "Missed. The cross-sections' own had a value for only 11, which missed by 0.02 eV on average, or as much as their size. Of the 16 classical barriers on the curves, 8 were under 0.1 eV, and the rest were 0.12 to 2.3 eV. So a high barrier or a small cross-section here doesn't show that the real capture is slow."}, "known_error": "A random sample, of 69 levels of 25 defects, was repeated in HSE06 in a cell about twice as large, at one k-point. In gaps over 2 eV the levels moved by 0.3% of the gap on average, the relaxation energies by 1.5% of their mean and the barriers by 5% of theirs. In narrower gaps those were 1.3%, 7% and 27%, the last mostly in a few cases. Cross-sections typically moved under twofold, but at worst by over 10⁵ (in Ge). By the later, fuller set of those repeats, about one in nine distances between the minima, and one in seven Huang–Rhys factors, moved by 10% or more. Searching 26 crossings in all coordinates changed their barriers by about 20% of their mean, and lowered 5 by over 0.1 eV. In a small cell, VASP's HSE06 repeated 172 sums of the two relaxation energies to 0.3% of their mean in the wider gaps, and to 0.5% in the narrower. In one more it ended in another electronic state, and was 55% higher. A barrier that rests on an extended curve is rough. Searching 61 defects again, with three times the random moves, found a lower state at 7 of their 183 stable charges (4%).", "definitions": "Q is the mass-weighted distance along the straight line from the higher charge's minimum (x = 0) to the lower's (x = 1). A charge's relaxation energy is its energy at the other's structure above its own minimum. Its phonon energy is from the cell's curvature along Q about that minimum, and its Huang–Rhys factor counts the phonons in its relaxation. A barrier on the curves is the least classical energy at which the two states meet, with the carrier at its band's edge. Tunnelling or a crossing off the line can make a real activation energy far lower, and a repulsive centre's field adds to it. Marcus's is (released − λ)²/4λ, for the mean relaxation energy λ, where the two are within twofold. A capture is inverted if it releases more than the final charge's relaxation energy. Light's energies are vertical ones, between the level and that band's edge. They're given where they lie in the gap and both charges keep the carrier on the defect, and don't show that it glows. A width is at half height, for a Gaussian. It takes one vibration along the line for all those in the cell, and so is narrower than they would give wherever soft and stiff ones both take part. A cross-section is for direct capture by many phonons alone, into one final structure, and is the coefficient over √(3kT/m), with the density-of-states mass. It leaves out capture through excited or hydrogen-like states, other vibrations, Auger capture and light, so a real one can be far larger. The carrier is taken to be in its band, though many oxides trap holes by themselves. A host's atom between the sites, with an empty site beside it, has sometimes just swung aside by about 1 Å, with its bonds whole. A small v is a vacancy.", "notes_with_values_in_HSE06_unless_they_name_another_method": ["Some of these results are doubtful; see the notes after them."], "band_gap_eV": {"HSE06": 5.59, "DD-r²SCAN": 6.65, "HISS": 6.62, "r²SCAN": 4.91}, "level_above_valence_band_eV": {"HSE06": 3.05, "DD-r²SCAN": 3.51, "HISS": 3.57, "r²SCAN": 2.41}, "distance_between_the_minima_u½Å": {"HSE06": 3.52, "DD-r²SCAN": 3.54, "HISS": 3.5, "r²SCAN": 3.47}, "longest_move_of_an_atom_Å": {"HSE06": 0.54, "DD-r²SCAN": 0.55, "HISS": 0.54, "r²SCAN": 0.53}, "part_of_each_relaxation_energy_from_ions_beyond_the_cell_eV": 0.2, "states": [{"charge": 1, "net_spin_μB": 1, "structure_in_HSE06": "One N lies 0.95 Å from a 4-fold site of Al, with 1 N at 1.42 Å and 1 B at 1.47 Å. One B lies 0.53 Å from a 4-fold site of Al, with 3 N at 1.47 to 1.48 Å. One Li lies on a 4-fold site of Al, with 3 N at 1.91 to 1.94 Å. A 4-fold site of N is empty, 1.61 Å from the N, 2.22 Å from the B and 2.18 Å from the Li.", "relaxation_energy_eV": {"HSE06": 1.38, "DD-r²SCAN": 1.47, "HISS": 1.53, "r²SCAN": 1.3}, "phonon_energy_meV": {"HSE06": 28, "DD-r²SCAN": 29, "HISS": 30, "r²SCAN": 28}, "Huang_Rhys_factor": {"HSE06": 44.0, "DD-r²SCAN": 45.0, "HISS": 46.0, "r²SCAN": 41.0}}, {"charge": 0, "net_spin_μB": 2, "structure_in_HSE06": "One N lies 0.94 Å from a 4-fold site of Al, with 1 N at 1.40 Å and 1 B at 1.46 Å. One B lies 0.55 Å from a 4-fold site of Al, with 3 N at 1.46 to 1.47 Å. One Li lies on a 4-fold site of Al, with 3 N at 1.94 to 1.98 Å. A 4-fold site of N is empty, 1.84 Å from the N, 2.27 Å from the B and 2.08 Å from the Li.", "relaxation_energy_eV": {"HSE06": 1.49, "DD-r²SCAN": 1.56, "HISS": 1.59, "r²SCAN": 1.46}, "phonon_energy_meV": {"HSE06": 35, "DD-r²SCAN": 36, "HISS": 37, "r²SCAN": 35}, "Huang_Rhys_factor": {"HSE06": 38.0, "DD-r²SCAN": 39.0, "HISS": 40.0, "r²SCAN": 37.0}}], "electron_capture": {"reaction": "B_Al–Li_Al(+1) + e⁻ → B_Al–Li_Al(0)", "centre": "attractive", "energy_released_eV": {"HSE06": 2.54, "DD-r²SCAN": 3.14, "HISS": 3.05, "r²SCAN": 2.5}, "barrier_rests_on_an_extended_curve_in": "HSE06, DD-r²SCAN, HISS and r²SCAN", "barrier_on_the_curves_eV": {"DD-r²SCAN": "0.7 to 1.0, by where the extension begins"}, "Marcus's_barrier_eV": {"HSE06": 0.21, "DD-r²SCAN": 0.44, "HISS": 0.35, "r²SCAN": 0.23}, "emitted_light_eV": {"HSE06": 1.05, "DD-r²SCAN": 1.58, "HISS": 1.46, "r²SCAN": 1.04}, "its_width_at_0_K_eV": {"HSE06": 0.51, "DD-r²SCAN": 0.53, "HISS": 0.54, "r²SCAN": 0.51}, "absorbed_light_that_frees_the_carrier_eV": {"HSE06": 3.92, "DD-r²SCAN": 4.61, "HISS": 4.58, "r²SCAN": 3.8}, "doubts_on_the_cross_section": "An attractive centre often captures much faster through its hydrogen-like states.", "direct_multiphonon_cross_section_at_300_K_cm²": {"HSE06": 1.2e-15, "HISS": 8.6e-18, "r²SCAN": 1.3e-15}, "its_range_among_the_hybrids_in_decades": 2.1, "in_HSE06": {"coupling_eV_per_u½Å": 0.095, "coupling_taken_at": "B_Al–Li_Al(0)", "Sommerfeld_factor_at_300_K": 11.0, "coefficient_at_300_K_cm³_per_s": 2.6e-08, "cross_section_cm²": {"150 K": 9.1e-16, "450 K": 2.1e-15}, "its_activation_energy_near_300_K_eV": 0.03}}, "hole_capture": {"reaction": "B_Al–Li_Al(0) + h⁺ → B_Al–Li_Al(+1)", "centre": "neutral", "energy_released_eV": {"HSE06": 3.05, "DD-r²SCAN": 3.51, "HISS": 3.57, "r²SCAN": 2.41}, "Marcus's_barrier_eV": {"HSE06": 0.45, "DD-r²SCAN": 0.66, "HISS": 0.64, "r²SCAN": 0.19}, "emitted_light_eV": {"HSE06": 1.67, "DD-r²SCAN": 2.04, "HISS": 2.04, "r²SCAN": 1.11}, "its_width_at_0_K_eV": {"HSE06": 0.54, "DD-r²SCAN": 0.56, "HISS": 0.58, "r²SCAN": 0.52}, "absorbed_light_that_frees_the_carrier_eV": {"HSE06": 4.54, "DD-r²SCAN": 5.07, "HISS": 5.16, "r²SCAN": 3.87}, "direct_multiphonon_cross_section_at_300_K_cm²": {"HSE06": 2e-21, "DD-r²SCAN": 9.1e-24, "HISS": 2.9e-23, "r²SCAN": 1.9e-18}, "its_range_among_the_hybrids_in_decades": 2.3, "in_HSE06": {"coupling_eV_per_u½Å": 0.011, "coupling_taken_at": "B_Al–Li_Al(+1)", "Sommerfeld_factor_at_300_K": 1.0, "coefficient_at_300_K_cm³_per_s": 1.8e-14, "cross_section_cm²": {"150 K": 5.3e-22, "450 K": 9.5e-21}, "its_activation_energy_near_300_K_eV": 0.08}}, "agreement_between_methods": {"the_level_lies": {"in the gap's upper half": "HSE06, DD-r²SCAN and HISS", "in the gap's lower half": "r²SCAN"}, "the_lower_barrier_on_the_curves_is": {"the electron's": "HSE06 and HISS", "neither, within 0.05 eV or both too high": "r²SCAN"}, "the_electron's_capture_is": {"inverted": "HSE06, DD-r²SCAN, HISS and r²SCAN"}, "the_hole's_capture_is": {"inverted": "HSE06, DD-r²SCAN, HISS and r²SCAN"}, "range_of_λ_among_the_hybrids_as_percent_of_its_mean": 8}, "atoms_in_HSE06": {"orbital_that_takes_the_carrier": "By Löwdin's projections at x = 0.4 and one k-point, which can make like atoms differ, it has 31% on Al1 (mostly p), 20% on Al2 (mostly p), 7% on N1 (mostly s) and 6% on Li1 (mostly s), and 3% on the half of the atoms that is furthest from the defect.", "bonds_and_near_distances_that_change_most_Å_from_+1_to_0": ["Al2–N12 2.356 → 3.006", "Al1–Al2 3.69 → 3.06", "N1–Al2 3.14 → 2.84", "Al3–N2 2.060 → 1.947", "Al4–N12 1.987 → 1.906", "N9–Al2 1.822 → 1.882", "N8–Al1 1.824 → 1.879", "Al1–N10 1.847 → 1.896"], "columns": "atom | place at x = 0, in Å from the defect's middle | move to x = 1, in Å | moments at x = 0 and 1, in μB | Bader charges likewise", "nearest_atoms": ["B1 | 0.02 -1.40 0.47 | -0.02 -0.06 0.00 | 0.03 0.04 | 2.26 2.26", "Li1 | 1.45 1.62 0.23 | -0.10 -0.03 -0.05 | 0.00 0.06 | 0.86 0.86", "N1 | -1.12 -0.82 -0.26 | -0.06 -0.23 -0.01 | 0.60 0.66 | -1.05 -1.05", "N2 | -1.96 -1.93 -0.52 | -0.08 -0.19 -0.01 | 0.16 0.19 | -1.50 -1.51", "N3 | 1.10 -2.04 -0.30 | 0.02 -0.01 0.01 | 0.01 0.02 | -2.41 -2.41", "N4 | -0.21 -1.28 1.92 | 0.00 -0.01 0.00 | 0.04 0.04 | -2.39 -2.40", "N5 | 2.84 0.53 -0.47 | 0.01 0.00 0.00 | 0.00 0.01 | -2.44 -2.45", "N6 | 1.21 3.38 -0.48 | 0.00 0.03 0.00 | 0.00 0.02 | -2.45 -2.45", "N7 | 1.21 1.47 2.16 | 0.01 0.01 0.00 | 0.00 0.01 | -2.44 -2.45", "Al1 | -2.09 1.45 0.17 | 0.16 0.01 -0.09 | 0.01 0.25 | 2.44 2.07", "Al2 | -0.34 0.58 -2.96 | -0.03 0.04 0.54 | 0.01 0.25 | 2.46 2.10", "N8 | -3.56 0.60 -0.49 | 0.06 0.00 0.00 | 0.00 0.01 | -2.48 -2.48", "N9 | -0.36 -1.24 -3.00 | -0.02 0.05 0.07 | 0.01 0.03 | -2.48 -2.47", "N10 | -1.88 1.43 2.01 | 0.02 0.01 -0.04 | 0.01 0.02 | -2.48 -2.49", "N11 | -1.94 1.48 -2.96 | 0.00 0.01 0.01 | 0.00 0.05 | -2.49 -2.50", "Al3 | -1.88 -3.88 0.13 | -0.03 -0.06 0.01 | 0.01 0.02 | 2.47 2.48", "N12 | -0.34 0.59 -5.31 | 0.00 0.01 -0.11 | 0.00 0.00 | -2.50 -2.48", "Al4 | -0.34 0.58 -7.30 | 0.00 0.00 -0.03 | 0.00 0.00 | 2.48 2.48"]}, "curves_in_HSE06": {"columns": "x | Q in u½Å | the cell's energy in eV above its own minimum, of B_Al–Li_Al(+1) | of B_Al–Li_Al(0). Brackets mark a point that the curve leaves out, as one charge's electrons are changing their state there or before it, and a dash one that wasn't obtained.", "points": ["-1.10 | -3.86 | 2.703 | –", "-0.90 | -3.15 | 1.488 | –", "-0.66 | -2.32 | 0.674 | (2.849)", "-0.36 | -1.25 | 0.164 | 2.056", "0.00 | 0.00 | 0.000 | 1.291", "0.20 | 0.70 | 0.045 | 0.896", "0.40 | 1.41 | 0.179 | 0.545", "0.60 | 2.11 | 0.406 | 0.261", "0.80 | 2.82 | 0.736 | 0.070", "1.00 | 3.52 | 1.180 | 0.000", "1.29 | 4.53 | 2.040 | 0.166", "1.54 | 5.43 | 3.017 | 0.619", "1.80 | 6.33 | (4.188) | 1.414", "2.06 | 7.26 | – | 2.611"]}, "host_crystal": {"primitive_cell_Å": ["3.1071 0.0000 0.0000", "-1.5536 2.6908 0.0000", "0.0000 0.0000 4.9789"], "supercell_matrix": [[-4, 0, 0], [1, -2, 2], [2, 5, 0]], "nearest_image_Å": 12.4, "means_over_directions_in_r²SCAN": {"optical_permittivity": 4.24, "static_permittivity": 8.23, "mean_longitudinal_optical_phonon_meV": 113}, "masses_of_one_band_and_valley_in_HSE06": {"electron": {"density_of_states": 0.3, "harmonic_mean": 0.3}, "hole": {"density_of_states": 1.6, "harmonic_mean": 0.64}}}, "notes_on_the_results": {"notes_with_values_in_HSE06_unless_they_name_another_method": ["The search for starts, in HSE06 or r²SCAN, met a state well under its own lowest B_Al–Li_Al(+1), at this charge or another, in which the host had rearranged further or another defect had formed. That state wasn't taken as a start.", "In the search for starts B_Al–Li_Al(+1) had another spin within 0.1 eV, so its spin is undecided.", "In r²SCAN the search's lowest B_Al–Li_Al(+1) had a net spin of 3 μB, but that method's values here are at HSE06's spin.", "This B_Al–Li_Al(0) lies 2.38 eV above the lowest that was found at that charge, and so is metastable. The level between the two charges' lowest states is at 0.67 eV from the valence band's edge.", "At the other charge's structure B_Al–Li_Al(0) has a lower electronic state than the one whose values are given: by 1.67 eV in HSE06 (net spin 0 μB), 1.62 eV in HISS (net spin 0 μB) and 1.65 eV in r²SCAN (net spin 0 μB)."]}, "run_times": ["HSE06 relaxation and search for lower electronic states in our DFT code, 4 runs (160 atoms): 17 to 43 s each on one H100.", "HSE06 in our DFT code: both charges' relaxations, the points of both curves, and the searches for lower electronic states (160 atoms): 149 s on one H100.", "HSE06 relaxation of the perfect supercell, and band edges in the primitive cell, in our DFT code (160 atoms): 16 s on one H200.", "HSE06 electron–phonon couplings with the band edges in our DFT code (160 atoms): 93 s on one H100.", "DD-r²SCAN in our DFT code: both charges' relaxations, the points of both curves, and the searches for lower electronic states (160 atoms): 303 s on one H100.", "DD-r²SCAN relaxation of the perfect supercell, and band edges in the primitive cell, in our DFT code (160 atoms): 17 s on one H200.", "HISS in our DFT code: both charges' relaxations, the points of both curves, and the searches for lower electronic states (160 atoms): 210 s on one H100.", "HISS relaxation of the perfect supercell, and band edges in the primitive cell, in our DFT code (160 atoms): 34 s on one H200.", "r²SCAN in our DFT code: both charges' relaxations, the points of both curves, and the searches for lower electronic states (160 atoms): 724 s on 32 vCPUs (Intel Xeon 6975P-C).", "r²SCAN relaxation of the perfect supercell, and band edges in the primitive cell, in our DFT code (160 atoms): 12 s on one H200."]}